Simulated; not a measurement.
{"formula": "C22H30MgO10", "space_group": "P-1", "property": "spin–orbit splittings at the band edges", "method": {"name": "r²SCAN with spin–orbit coupling", "program": "dft", "known_error": "In our tests on 11 semiconductors with no atom heavier than tellurium, r²SCAN's split-off energies were typically 5% under the measured ones (in Carrier and Wei, arXiv:cond-mat/0403409), while its gaps are usually too narrow, and its spin splittings have had only one test against measurement (Sakano et al., arXiv:1205.3005)."}, "notes": ["The bands, and so the gap, were made self-consistent with spin–orbit coupling, with no atom moved.", "The crystal has an inversion, which with time reversal keeps every level twofold, so no band's spins are split.", "Coordinates of k are in the reciprocal axes of the conventional cell.", "The remaining notes are on the crystal's structure and ground state.", "In a crystal of molecules, the gap in r²SCAN+rVV10 was typically 35 to 45% narrower than by G₀W₀ in our tests."], "values": {"r²SCAN_gap_without_the_coupling_eV": 3.44, "r²SCAN_gap_with_the_coupling_eV": 3.44, "valence_top_at": "near k = (0.25, 0.42, −0.17)", "conduction_bottom_at": "zone-boundary point k = (0, 0.5, 0)", "valence_spin_splitting_meV": 0, "valence_spin_splitting_coefficient_α_eV_Å": 0, "conduction_spin_splitting_meV": 0, "conduction_spin_splitting_coefficient_α_eV_Å": 0}, "structure": {"cell": {"a": 8.09, "b": 8.243, "c": 9.313, "alpha": 100.71, "beta": 90.97, "gamma": 114.49}, "sites": [["Mg", "1a", 0, 0, 0], ["H", "2i", 0.0092, 0.683, 0.4931], ["H", "2i", 0.0117, 0.1545, 0.5987], ["H", "2i", 0.0296, 0.2239, 0.2594], ["H", "2i", 0.1047, 0.5879, 0.8846], ["H", "2i", 0.167, 0.9338, 0.7596], ["H", "2i", 0.1461, 0.5849, 0.6985], ["H", "2i", 0.2068, 0.875, 0.4695], ["H", "2i", 0.2085, 0.45, 0.7956], ["H", "2i", 0.3119, 0.1915, 0.5938], ["H", "2i", 0.3933, 0.3121, 0.874], ["H", "2i", 0.3769, 0.5964, 0.05], ["H", "2i", 0.4428, 0.4758, 0.1599], ["H", "2i", 0.5118, 0.7863, 0.522], ["H", "2i", 0.4693, 0.4107, 0.5753], ["H", "2i", 0.4805, 0.8243, 0.8557], ["C", "2i", 0.0719, 0.7742, 0.419], ["C", "2i", 0.0793, 0.658, 0.2687], ["C", "2i", 0.1067, 0.5016, 0.7811], ["C", "2i", 0.1333, 0.7913, 0.1657], ["C", "2i", 0.2251, 0.5959, 0.3003], ["C", "2i", 0.319, 0.9244, 0.1813], ["C", "2i", 0.3725, 0.0849, 0.1241], ["C", "2i", 0.4236, 0.7141, 0.2876], ["C", "2i", 0.4608, 0.902, 0.2595], ["C", "2i", 0.4538, 0.2745, 0.5809], ["C", "2i", 0.4657, 0.6117, 0.1461], ["O", "2i", 0.0094, 0.7879, 0.0824], ["O", "2i", 0.0439, 0.9029, 0.7889], ["O", "2i", 0.186, 0.451, 0.3374], ["O", "2i", 0.272, 0.1325, 0.0564], ["O", "2i", 0.3834, 0.9736, 0.7062]], "relaxed_in": "r²SCAN+rVV10", "starting_structure": "a measured one from the Crystallography Open Database"}, "ground_state": {"method": "r²SCAN+rVV10", "program": "dft", "energy_above_hull_meV_per_atom": 152, "magnetic_order": "none"}, "notes_on_the_results": {"notes": ["Without the coupling, neither edge is a threefold level that lies clear of the other bands, so no split-off energy is given.", "The remaining notes are on the crystal's structure and ground state.", "Its volume ends 6% smaller than in the measured structure from which it began. The calculation leaves out thermal and zero-point expansion."]}, "run_times": {"this_property": ["r²SCAN single point, 2 runs (63 atoms): 15 s (18 k-points) and 31 s (80 k-points) on 16 vCPUs (Intel Xeon).", "r²SCAN single point with band energies, 2 runs (63 atoms, 18 k-points): 10 s (bands at 52 k-points) and 41 s (bands at 107 k-points) on 16 vCPUs.", "r²SCAN+SOC single point with band energies (63 atoms, 18 k-points, with a search for the band edges over many further k-points): 31 s on 16 vCPUs (AMD EPYC).", "Together these used 34 vCPU-minutes."]}}